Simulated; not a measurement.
{"series": "Oxygen vacancies in amorphous In–Ga oxide (In:Ga = 3:1)", "what_changes": "the site, named by the metals about the O that was taken out", "about": "These values are gathered from the members' own records, and the series may have further members that aren't given here. A pair of members is compared in the methods that have both. The methods disagree on it if two put it in opposite orders, each by more than any stated margin, and it's otherwise too close to tell if one is within that margin. Signs are counted likewise. A percentage is null where the mean size is within the margin. Agreement between methods doesn't show that they're right.", "quantities": [{"quantity": "the level (+2/0) from the conduction edge, in eV", "methods_and_checks": ["Plane-wave PAW DFT, in periodic amorphous cells of about 72 metal atoms that a learned potential quenched and r²SCAN relaxed. r²SCAN found the structures, and the hybrids are single points there. DD-PBE0 has 1/ε∞ of exact exchange, and HISS is a double range-separated hybrid. \"HSE06, relaxed\" is no single point, but has each structure converged again in HSE06. At each charge DFT relaxed starting structures about the site, and for a full shell that stayed there a learned potential proposed more. The lowest form at the site was taken, which needn't be the lowest in the cell. Where hops were searched, it then settled, step by step, into any lower minimum that it reaches with its electrons kept, either over less than 0.2 eV or, if that minimum is no hop away, by a way no higher than its lowest hop. Values are for the settled form unless they say otherwise. A vacancy lies at that O site of the perfect film which is left over when all O are matched to those by the least movement, so it can move while trapped electrons stay on some of the same metals. An ionised one often settles at another site, and its main level then includes that move. Annealing, which wasn't done, would let an ionised one find lower sites and the glass close up further about it, and so raise its levels. A formation energy has the Fermi level at the conduction edge, counts O from ½O₂ and H from ½H₂ at rest, and has Kumagai and Oba's correction for a charge's images. A level (q/q′) is the Fermi level at which those charges tie. Levels are counted from the same method's conduction edge in the perfect cell, with its atoms at rest, so a negative one is in the gap and a positive one in the band. A site that has no such form, as one that traps nothing, has no value. From each method's conduction edge, 29 levels lay on average 0.57 eV higher in r²SCAN than in the RPA with G₀W₀'s edge, and 0.40 higher in HSE06 (19 and 14% of G₀W₀'s gap). DD-PBE0's and HISS's differed from the RPA's by 2 and 5% of it (root mean squares), though their gaps are 17% wider. In a larger sample r²SCAN's offset from the RPA was about 60% greater in Ga₂O₃ than in In-rich films, and HSE06's 35% (from seven and eight levels), so both probably understate a fall in levels with Ga. Shallow forms may ionise in a larger cell, and are commonest in films with little Ga. We found no measured thermodynamic level or formation energy of this defect in an amorphous film, so those and their trends with composition are unchecked. In crystalline ZnO, each method makes the vacancy deep, with no stable +1 charge, as is observed. Its filled level's depth there was 32% (1.0 eV) less than its absorption peak's energy in HSE06, which misses our bar of 0.8 eV, and 9 to 11% less in DD-PBE0 and HISS. With no bar set, 53 neutral vacancies' filled levels in amorphous InGaZnO₄ were compared with the mean optical depths of states in two sorts of transistor, which were put down to vacancies only by comparison with DFT. On average HSE06's were 17 and 31% too shallow, DD-PBE0's 36 and 13% too deep, and HISS's within 15%. HSE06's gap of amorphous InGaZnO₄ is 21% under measured ones, and DD-PBE0's and HISS's are 8 to 9% over."], "members": [{"member": "cell 1, site 102 (In2Ga2)", "note": "Its trapped form is shallow in r²SCAN.", "HSE06": 0.82, "DD-PBE0": 0.5, "HISS": 0.5, "HSE06, relaxed": 0.79}, {"member": "cell 1, site 148 (InGa2)", "r²SCAN": 0.61, "HSE06": 0.55, "DD-PBE0": 0.23, "HISS": 0.34, "HSE06, relaxed": 0.49}, {"member": "cell 1, site 87 (In2Ga)", "note": "Its defect led to a lower form of the cell.", "r²SCAN": 0.71, "HSE06": 0.6, "DD-PBE0": 0.27, "HISS": 0.23, "HSE06, relaxed": 0.58}, {"member": "cell 1, site 98 (In2Ga)", "r²SCAN": 0.88, "HSE06": 0.76, "DD-PBE0": 0.44, "HISS": 0.5, "HSE06, relaxed": 0.71}, {"member": "cell 2, site 136 (In3Ga)", "r²SCAN": 0.43, "HSE06": 0.31, "DD-PBE0": -0.01, "HISS": 0.06, "HSE06, relaxed": 0.27}, {"member": "cell 2, site 144 (In3Ga)", "note": "Its trapped form is shallow in r²SCAN.", "HSE06": 0.48, "DD-PBE0": 0.17, "HISS": 0.25, "HSE06, relaxed": 0.4}, {"member": "cell 2, site 74 (In4)", "r²SCAN": 0.64, "HSE06": 0.44, "DD-PBE0": 0.12, "HISS": 0.1, "HSE06, relaxed": 0.36}, {"member": "cell 2, site 76 (InGa2)", "r²SCAN": 0.87, "HSE06": 0.69, "DD-PBE0": 0.37, "HISS": 0.31, "HSE06, relaxed": 0.58}, {"member": "cell 3, site 103 (In4)", "note": "Its trapped form is shallow in r²SCAN.", "r²SCAN": 0.55, "HSE06": 0.36, "DD-PBE0": 0.05, "HISS": 0.05}, {"member": "cell 3, site 130 (In3)", "r²SCAN": 0.16, "HSE06": -0.04, "DD-PBE0": -0.36, "HISS": -0.45, "HSE06, relaxed": -0.07}, {"member": "cell 3, site 142 (InGa2)", "r²SCAN": 0.7, "HSE06": 0.62, "DD-PBE0": 0.31, "HISS": 0.39, "HSE06, relaxed": 0.59}, {"member": "cell 3, site 144 (In2Ga)", "r²SCAN": 0.25, "HSE06": 0.03, "DD-PBE0": -0.29, "HISS": -0.41, "HSE06, relaxed": 0.0}, {"member": "cell 4, site 122 (In3Ga)", "r²SCAN": 1.01, "HSE06": 0.89, "DD-PBE0": 0.58, "HISS": 0.73, "HSE06, relaxed": 0.85}, {"member": "cell 4, site 145 (In4)", "note": "It traps nothing in r²SCAN."}, {"member": "cell 4, site 170 (In3)", "note": "Its trapped form is shallow in r²SCAN.", "r²SCAN": 0.45, "DD-PBE0": 0.01, "HISS": 0.04}, {"member": "cell 4, site 89 (In4Ga)", "note": "It traps nothing in r²SCAN."}, {"member": "cell 5, site 174 (In2Ga2)", "r²SCAN": 0.74, "HSE06": 0.63, "DD-PBE0": 0.3, "HISS": 0.29, "HSE06, relaxed": 0.6}, {"member": "cell 5, site 76 (In3Ga)", "note": "Its trapped form is shallow in r²SCAN.", "r²SCAN": 0.81, "HSE06": 0.65, "DD-PBE0": 0.34, "HISS": 0.35, "HSE06, relaxed": 0.63}, {"member": "cell 5, site 78 (In3Ga)", "note": "Its trapped form is shallow in r²SCAN.", "r²SCAN": 0.41, "HSE06": 0.3, "DD-PBE0": -0.01, "HISS": 0.04, "HSE06, relaxed": 0.25}, {"member": "cell 5, site 89 (In4)", "r²SCAN": 0.17, "HSE06": 0.02, "DD-PBE0": -0.3, "HISS": -0.31}, {"member": "cell 6, site 129 (In4)", "note": "Its trapped form is shallow in r²SCAN.", "HSE06": 0.09, "DD-PBE0": -0.22, "HISS": -0.28, "HSE06, relaxed": 0.04}, {"member": "cell 6, site 151 (In2Ga)", "note": "Its defect led to a lower form of the cell. Its trapped form is shallow in r²SCAN.", "r²SCAN": 0.45, "HSE06": 0.3, "DD-PBE0": -0.01, "HISS": 0.01, "HSE06, relaxed": 0.26}, {"member": "cell 6, site 169 (In3)", "r²SCAN": 0.33, "HSE06": 0.16, "DD-PBE0": -0.16, "HSE06, relaxed": 0.13}, {"member": "cell 6, site 172 (In3Ga)", "note": "It traps nothing in r²SCAN."}, {"member": "cell 7, site 149 (In2Ga2)", "note": "Its trapped form is shallow in r²SCAN.", "r²SCAN": 0.62, "HSE06": 0.51, "DD-PBE0": 0.2, "HISS": 0.22}, {"member": "cell 7, site 156 (In4)", "note": "Its trapped form is shallow in r²SCAN.", "HSE06": 0.26, "DD-PBE0": -0.04, "HISS": -0.02, "HSE06, relaxed": 0.24}, {"member": "cell 7, site 162 (In3Ga)", "note": "Its trapped form is shallow in r²SCAN.", "r²SCAN": 0.75, "HSE06": 0.65, "DD-PBE0": 0.34, "HISS": 0.46, "HSE06, relaxed": 0.59}, {"member": "cell 7, site 99 (In3)", "r²SCAN": 0.16, "HSE06": 0.05, "DD-PBE0": -0.27, "HISS": -0.24}, {"member": "cell 8, site 112 (In3Ga)", "r²SCAN": 1.33, "HSE06": 1.18, "DD-PBE0": 0.86, "HISS": 0.87, "HSE06, relaxed": 1.14}, {"member": "cell 8, site 134 (In2Ga)", "r²SCAN": 0.75, "HSE06": 0.58, "DD-PBE0": 0.25, "HISS": 0.24, "HSE06, relaxed": 0.55}, {"member": "cell 8, site 176 (In4)", "note": "Its trapped form is shallow in r²SCAN.", "r²SCAN": 0.75, "HSE06": 0.61, "DD-PBE0": 0.3, "HISS": 0.36}, {"member": "cell 8, site 91 (In3Ga)", "note": "It traps nothing in r²SCAN."}]}, {"quantity": "the level (+2/0) from the conduction edge once each charge has made the most downhill of its lowest few hops, if any, in eV", "methods_and_checks": ["Plane-wave PAW DFT, in periodic amorphous cells of about 72 metal atoms that a learned potential quenched and r²SCAN relaxed. r²SCAN found the structures, and the hybrids are single points there. DD-PBE0 has 1/ε∞ of exact exchange, and HISS is a double range-separated hybrid. \"HSE06, relaxed\" is no single point, but has each structure converged again in HSE06. At each charge DFT relaxed starting structures about the site, and for a full shell that stayed there a learned potential proposed more. The lowest form at the site was taken, which needn't be the lowest in the cell. Where hops were searched, it then settled, step by step, into any lower minimum that it reaches with its electrons kept, either over less than 0.2 eV or, if that minimum is no hop away, by a way no higher than its lowest hop. Values are for the settled form unless they say otherwise. A vacancy lies at that O site of the perfect film which is left over when all O are matched to those by the least movement, so it can move while trapped electrons stay on some of the same metals. An ionised one often settles at another site, and its main level then includes that move. Annealing, which wasn't done, would let an ionised one find lower sites and the glass close up further about it, and so raise its levels. A formation energy has the Fermi level at the conduction edge, counts O from ½O₂ and H from ½H₂ at rest, and has Kumagai and Oba's correction for a charge's images. A level (q/q′) is the Fermi level at which those charges tie. Levels are counted from the same method's conduction edge in the perfect cell, with its atoms at rest, so a negative one is in the gap and a positive one in the band. A site that has no such form, as one that traps nothing, has no value. From each method's conduction edge, 29 levels lay on average 0.57 eV higher in r²SCAN than in the RPA with G₀W₀'s edge, and 0.40 higher in HSE06 (19 and 14% of G₀W₀'s gap). DD-PBE0's and HISS's differed from the RPA's by 2 and 5% of it (root mean squares), though their gaps are 17% wider. In a larger sample r²SCAN's offset from the RPA was about 60% greater in Ga₂O₃ than in In-rich films, and HSE06's 35% (from seven and eight levels), so both probably understate a fall in levels with Ga. Shallow forms may ionise in a larger cell, and are commonest in films with little Ga. We found no measured thermodynamic level or formation energy of this defect in an amorphous film, so those and their trends with composition are unchecked. In crystalline ZnO, each method makes the vacancy deep, with no stable +1 charge, as is observed. Its filled level's depth there was 32% (1.0 eV) less than its absorption peak's energy in HSE06, which misses our bar of 0.8 eV, and 9 to 11% less in DD-PBE0 and HISS. With no bar set, 53 neutral vacancies' filled levels in amorphous InGaZnO₄ were compared with the mean optical depths of states in two sorts of transistor, which were put down to vacancies only by comparison with DFT. On average HSE06's were 17 and 31% too shallow, DD-PBE0's 36 and 13% too deep, and HISS's within 15%. HSE06's gap of amorphous InGaZnO₄ is 21% under measured ones, and DD-PBE0's and HISS's are 8 to 9% over."], "members": [{"member": "cell 1, site 102 (In2Ga2)", "note": "Its trapped form is shallow in r²SCAN.", "r²SCAN": 1.35, "HSE06": 1.22, "DD-PBE0": 0.9, "HISS": 0.91, "HSE06, relaxed": 1.16}, {"member": "cell 1, site 148 (InGa2)", "r²SCAN": 0.87, "HSE06": 0.71, "DD-PBE0": 0.4, "HISS": 0.43, "HSE06, relaxed": 0.66}, {"member": "cell 1, site 87 (In2Ga)", "note": "Its defect led to a lower form of the cell.", "r²SCAN": 0.34, "HSE06": 0.29, "DD-PBE0": -0.04, "HISS": -0.03, "HSE06, relaxed": 0.25}, {"member": "cell 1, site 98 (In2Ga)", "r²SCAN": 1.21, "HSE06": 1.1, "DD-PBE0": 0.79, "HISS": 0.88, "HSE06, relaxed": 1.06}, {"member": "cell 2, site 136 (In3Ga)", "r²SCAN": 1.0, "HSE06": 0.89, "HISS": 0.64, "HSE06, relaxed": 0.83}, {"member": "cell 2, site 144 (In3Ga)", "note": "Its trapped form is shallow in r²SCAN.", "r²SCAN": 0.97, "HSE06": 0.88, "HISS": 0.66, "HSE06, relaxed": 0.83}, {"member": "cell 2, site 74 (In4)", "r²SCAN": 0.25, "HSE06": 0.08, "DD-PBE0": -0.24, "HISS": -0.27, "HSE06, relaxed": 0.02}, {"member": "cell 2, site 76 (InGa2)", "r²SCAN": 0.79, "HSE06": 0.6, "DD-PBE0": 0.27, "HISS": 0.21, "HSE06, relaxed": 0.55}, {"member": "cell 3, site 103 (In4)", "note": "Its trapped form is shallow in r²SCAN.", "r²SCAN": 0.55, "HSE06": 0.36, "DD-PBE0": 0.05, "HISS": 0.05}, {"member": "cell 3, site 130 (In3)", "r²SCAN": 0.64, "HSE06": 0.5, "DD-PBE0": 0.19, "HISS": 0.21, "HSE06, relaxed": 0.48}, {"member": "cell 3, site 142 (InGa2)", "r²SCAN": 0.54, "HSE06": 0.46, "DD-PBE0": 0.14, "HISS": 0.2, "HSE06, relaxed": 0.44}, {"member": "cell 3, site 144 (In2Ga)", "r²SCAN": 0.47, "HSE06": 0.29, "DD-PBE0": -0.04, "HISS": -0.08, "HSE06, relaxed": 0.26}, {"member": "cell 4, site 122 (In3Ga)", "r²SCAN": 1.01, "HSE06": 0.89, "DD-PBE0": 0.58, "HISS": 0.73, "HSE06, relaxed": 0.85}, {"member": "cell 4, site 170 (In3)", "note": "Its trapped form is shallow in r²SCAN.", "r²SCAN": 0.79, "HSE06": 0.71, "DD-PBE0": 0.4, "HISS": 0.5}, {"member": "cell 5, site 174 (In2Ga2)", "r²SCAN": 1.18, "HSE06": 1.08, "DD-PBE0": 0.76, "HISS": 0.81}, {"member": "cell 5, site 76 (In3Ga)", "note": "Its trapped form is shallow in r²SCAN.", "r²SCAN": 1.6, "HSE06": 1.55, "DD-PBE0": 1.24, "HISS": 1.4, "HSE06, relaxed": 1.52}, {"member": "cell 5, site 78 (In3Ga)", "note": "Its trapped form is shallow in r²SCAN.", "r²SCAN": 0.56, "HSE06": 0.47, "DD-PBE0": 0.16, "HISS": 0.22, "HSE06, relaxed": 0.43}, {"member": "cell 5, site 89 (In4)", "r²SCAN": 0.49, "HSE06": 0.29, "DD-PBE0": -0.04, "HISS": -0.07, "HSE06, relaxed": 0.27}, {"member": "cell 6, site 129 (In4)", "note": "Its trapped form is shallow in r²SCAN.", "r²SCAN": 0.43, "HSE06": 0.34, "DD-PBE0": 0.02, "HISS": 0.11, "HSE06, relaxed": 0.31}, {"member": "cell 6, site 151 (In2Ga)", "note": "Its defect led to a lower form of the cell. Its trapped form is shallow in r²SCAN.", "r²SCAN": 0.77, "HSE06": 0.64, "DD-PBE0": 0.33, "HISS": 0.4, "HSE06, relaxed": 0.56}, {"member": "cell 6, site 169 (In3)", "r²SCAN": 0.84, "HSE06": 0.65, "DD-PBE0": 0.33, "HISS": 0.31, "HSE06, relaxed": 0.62}, {"member": "cell 7, site 149 (In2Ga2)", "note": "Its trapped form is shallow in r²SCAN.", "r²SCAN": 0.97, "DD-PBE0": 0.64, "HISS": 0.8}, {"member": "cell 7, site 156 (In4)", "note": "Its trapped form is shallow in r²SCAN.", "r²SCAN": 0.74, "DD-PBE0": 0.25, "HISS": 0.23, "HSE06, relaxed": 0.55}, {"member": "cell 7, site 162 (In3Ga)", "note": "Its trapped form is shallow in r²SCAN.", "r²SCAN": 0.75, "HSE06": 0.65, "DD-PBE0": 0.34, "HISS": 0.46, "HSE06, relaxed": 0.59}, {"member": "cell 7, site 99 (In3)", "r²SCAN": 0.45, "HSE06": 0.38, "DD-PBE0": 0.06, "HISS": 0.16}, {"member": "cell 8, site 112 (In3Ga)", "r²SCAN": 1.33, "HSE06": 1.18, "DD-PBE0": 0.86, "HISS": 0.87, "HSE06, relaxed": 1.14}, {"member": "cell 8, site 134 (In2Ga)", "r²SCAN": 0.83, "HSE06": 0.69, "DD-PBE0": 0.38, "HISS": 0.47, "HSE06, relaxed": 0.68}, {"member": "cell 8, site 176 (In4)", "note": "Its trapped form is shallow in r²SCAN.", "r²SCAN": 0.76, "HSE06": 0.56, "DD-PBE0": 0.25, "HISS": 0.24, "HSE06, relaxed": 0.52}]}, {"quantity": "the level (+2/0) from the conduction edge with both charges at the chosen site, before any settling elsewhere, in eV", "methods_and_checks": ["Plane-wave PAW DFT, in periodic amorphous cells of about 72 metal atoms that a learned potential quenched and r²SCAN relaxed. r²SCAN found the structures, and the hybrids are single points there. DD-PBE0 has 1/ε∞ of exact exchange, and HISS is a double range-separated hybrid. \"HSE06, relaxed\" is no single point, but has each structure converged again in HSE06. At each charge DFT relaxed starting structures about the site, and for a full shell that stayed there a learned potential proposed more. The lowest form at the site was taken, which needn't be the lowest in the cell. Where hops were searched, it then settled, step by step, into any lower minimum that it reaches with its electrons kept, either over less than 0.2 eV or, if that minimum is no hop away, by a way no higher than its lowest hop. Values are for the settled form unless they say otherwise. A vacancy lies at that O site of the perfect film which is left over when all O are matched to those by the least movement, so it can move while trapped electrons stay on some of the same metals. An ionised one often settles at another site, and its main level then includes that move. Annealing, which wasn't done, would let an ionised one find lower sites and the glass close up further about it, and so raise its levels. A formation energy has the Fermi level at the conduction edge, counts O from ½O₂ and H from ½H₂ at rest, and has Kumagai and Oba's correction for a charge's images. A level (q/q′) is the Fermi level at which those charges tie. Levels are counted from the same method's conduction edge in the perfect cell, with its atoms at rest, so a negative one is in the gap and a positive one in the band. A site that has no such form, as one that traps nothing, has no value. From each method's conduction edge, 29 levels lay on average 0.57 eV higher in r²SCAN than in the RPA with G₀W₀'s edge, and 0.40 higher in HSE06 (19 and 14% of G₀W₀'s gap). DD-PBE0's and HISS's differed from the RPA's by 2 and 5% of it (root mean squares), though their gaps are 17% wider. In a larger sample r²SCAN's offset from the RPA was about 60% greater in Ga₂O₃ than in In-rich films, and HSE06's 35% (from seven and eight levels), so both probably understate a fall in levels with Ga. Shallow forms may ionise in a larger cell, and are commonest in films with little Ga. We found no measured thermodynamic level or formation energy of this defect in an amorphous film, so those and their trends with composition are unchecked. In crystalline ZnO, each method makes the vacancy deep, with no stable +1 charge, as is observed. Its filled level's depth there was 32% (1.0 eV) less than its absorption peak's energy in HSE06, which misses our bar of 0.8 eV, and 9 to 11% less in DD-PBE0 and HISS. With no bar set, 53 neutral vacancies' filled levels in amorphous InGaZnO₄ were compared with the mean optical depths of states in two sorts of transistor, which were put down to vacancies only by comparison with DFT. On average HSE06's were 17 and 31% too shallow, DD-PBE0's 36 and 13% too deep, and HISS's within 15%. HSE06's gap of amorphous InGaZnO₄ is 21% under measured ones, and DD-PBE0's and HISS's are 8 to 9% over."], "members": [{"member": "cell 1, site 102 (In2Ga2)", "note": "Its trapped form is shallow in r²SCAN.", "HSE06": 0.82, "DD-PBE0": 0.5, "HISS": 0.5, "HSE06, relaxed": 0.79}, {"member": "cell 1, site 148 (InGa2)", "r²SCAN": 0.61, "HSE06": 0.55, "DD-PBE0": 0.23, "HISS": 0.34, "HSE06, relaxed": 0.49}, {"member": "cell 1, site 87 (In2Ga)", "note": "Its defect led to a lower form of the cell.", "r²SCAN": 0.02, "HSE06": -0.04, "DD-PBE0": -0.36, "HISS": -0.35, "HSE06, relaxed": -0.05}, {"member": "cell 1, site 98 (In2Ga)", "r²SCAN": 0.25, "HSE06": 0.07, "DD-PBE0": -0.26, "HISS": -0.33, "HSE06, relaxed": 0.02}, {"member": "cell 2, site 136 (In3Ga)", "r²SCAN": 0.43, "HSE06": 0.31, "DD-PBE0": -0.01, "HISS": 0.06, "HSE06, relaxed": 0.27}, {"member": "cell 2, site 144 (In3Ga)", "note": "Its trapped form is shallow in r²SCAN.", "HSE06": 0.48, "DD-PBE0": 0.17, "HISS": 0.25, "HSE06, relaxed": 0.4}, {"member": "cell 2, site 74 (In4)", "r²SCAN": 0.25, "HSE06": 0.07, "DD-PBE0": -0.25, "HISS": -0.28, "HSE06, relaxed": 0.0}, {"member": "cell 2, site 76 (InGa2)", "r²SCAN": 0.34, "HSE06": 0.21, "DD-PBE0": -0.11, "HISS": -0.11, "HSE06, relaxed": 0.1}, {"member": "cell 3, site 103 (In4)", "note": "Its trapped form is shallow in r²SCAN.", "HSE06": -0.08, "DD-PBE0": -0.4, "HISS": -0.48, "HSE06, relaxed": -0.11}, {"member": "cell 3, site 130 (In3)", "r²SCAN": 0.16, "HSE06": -0.04, "DD-PBE0": -0.36, "HISS": -0.45, "HSE06, relaxed": -0.07}, {"member": "cell 3, site 142 (InGa2)", "r²SCAN": 0.21, "HSE06": 0.12, "DD-PBE0": -0.2, "HISS": -0.17, "HSE06, relaxed": 0.09}, {"member": "cell 3, site 144 (In2Ga)", "r²SCAN": 0.14, "HSE06": -0.06, "DD-PBE0": -0.38, "HISS": -0.47, "HSE06, relaxed": -0.09}, {"member": "cell 4, site 122 (In3Ga)", "r²SCAN": 0.14, "HSE06": -0.02, "DD-PBE0": -0.34, "HISS": -0.35, "HSE06, relaxed": -0.05}, {"member": "cell 4, site 170 (In3)", "note": "Its trapped form is shallow in r²SCAN.", "r²SCAN": 0.45, "DD-PBE0": 0.01, "HISS": 0.04}, {"member": "cell 5, site 174 (In2Ga2)", "r²SCAN": 0.74, "HSE06": 0.63, "DD-PBE0": 0.3, "HISS": 0.29, "HSE06, relaxed": 0.6}, {"member": "cell 5, site 76 (In3Ga)", "note": "Its trapped form is shallow in r²SCAN.", "r²SCAN": 0.81, "HSE06": 0.65, "DD-PBE0": 0.34, "HISS": 0.35, "HSE06, relaxed": 0.63}, {"member": "cell 5, site 78 (In3Ga)", "note": "Its trapped form is shallow in r²SCAN.", "r²SCAN": 0.41, "HSE06": 0.3, "DD-PBE0": -0.01, "HISS": 0.04, "HSE06, relaxed": 0.25}, {"member": "cell 5, site 89 (In4)", "r²SCAN": 0.17, "HSE06": 0.02, "DD-PBE0": -0.3, "HISS": -0.31}, {"member": "cell 6, site 129 (In4)", "note": "Its trapped form is shallow in r²SCAN.", "r²SCAN": 0.25, "HSE06": 0.11, "DD-PBE0": -0.2, "HISS": -0.16, "HSE06, relaxed": 0.06}, {"member": "cell 6, site 151 (In2Ga)", "note": "Its defect led to a lower form of the cell. Its trapped form is shallow in r²SCAN.", "r²SCAN": 0.45, "HSE06": 0.3, "DD-PBE0": -0.01, "HISS": 0.01, "HSE06, relaxed": 0.26}, {"member": "cell 6, site 169 (In3)", "r²SCAN": 0.33, "HSE06": 0.16, "DD-PBE0": -0.16, "HSE06, relaxed": 0.13}, {"member": "cell 7, site 149 (In2Ga2)", "note": "Its trapped form is shallow in r²SCAN.", "r²SCAN": 0.62, "HSE06": 0.51, "DD-PBE0": 0.2, "HISS": 0.22}, {"member": "cell 7, site 156 (In4)", "note": "Its trapped form is shallow in r²SCAN.", "HSE06": 0.26, "DD-PBE0": -0.04, "HISS": -0.02, "HSE06, relaxed": 0.24}, {"member": "cell 7, site 162 (In3Ga)", "note": "Its trapped form is shallow in r²SCAN.", "r²SCAN": 0.35, "HSE06": 0.21, "DD-PBE0": -0.1, "HISS": -0.06}, {"member": "cell 7, site 99 (In3)", "r²SCAN": 0.16, "HSE06": 0.05, "DD-PBE0": -0.27, "HISS": -0.24}, {"member": "cell 8, site 112 (In3Ga)", "r²SCAN": 0.01, "DD-PBE0": -0.46, "HISS": -0.46, "HSE06, relaxed": -0.18}, {"member": "cell 8, site 134 (In2Ga)", "r²SCAN": -0.16, "HSE06": -0.29, "DD-PBE0": -0.62, "HISS": -0.61, "HSE06, relaxed": -0.33}, {"member": "cell 8, site 176 (In4)", "note": "Its trapped form is shallow in r²SCAN.", "r²SCAN": 0.75, "HSE06": 0.61, "DD-PBE0": 0.3, "HISS": 0.36}]}, {"quantity": "the formation energy at charge +2, in eV", "methods_and_checks": ["Plane-wave PAW DFT, in periodic amorphous cells of about 72 metal atoms that a learned potential quenched and r²SCAN relaxed. r²SCAN found the structures, and the hybrids are single points there. DD-PBE0 has 1/ε∞ of exact exchange, and HISS is a double range-separated hybrid. \"HSE06, relaxed\" is no single point, but has each structure converged again in HSE06. At each charge DFT relaxed starting structures about the site, and for a full shell that stayed there a learned potential proposed more. The lowest form at the site was taken, which needn't be the lowest in the cell. Where hops were searched, it then settled, step by step, into any lower minimum that it reaches with its electrons kept, either over less than 0.2 eV or, if that minimum is no hop away, by a way no higher than its lowest hop. Values are for the settled form unless they say otherwise. A vacancy lies at that O site of the perfect film which is left over when all O are matched to those by the least movement, so it can move while trapped electrons stay on some of the same metals. An ionised one often settles at another site, and its main level then includes that move. Annealing, which wasn't done, would let an ionised one find lower sites and the glass close up further about it, and so raise its levels. A formation energy has the Fermi level at the conduction edge, counts O from ½O₂ and H from ½H₂ at rest, and has Kumagai and Oba's correction for a charge's images. A level (q/q′) is the Fermi level at which those charges tie. Levels are counted from the same method's conduction edge in the perfect cell, with its atoms at rest, so a negative one is in the gap and a positive one in the band. A site that has no such form, as one that traps nothing, has no value. From each method's conduction edge, 29 levels lay on average 0.57 eV higher in r²SCAN than in the RPA with G₀W₀'s edge, and 0.40 higher in HSE06 (19 and 14% of G₀W₀'s gap). DD-PBE0's and HISS's differed from the RPA's by 2 and 5% of it (root mean squares), though their gaps are 17% wider. In a larger sample r²SCAN's offset from the RPA was about 60% greater in Ga₂O₃ than in In-rich films, and HSE06's 35% (from seven and eight levels), so both probably understate a fall in levels with Ga. Shallow forms may ionise in a larger cell, and are commonest in films with little Ga. We found no measured thermodynamic level or formation energy of this defect in an amorphous film, so those and their trends with composition are unchecked. In crystalline ZnO, each method makes the vacancy deep, with no stable +1 charge, as is observed. Its filled level's depth there was 32% (1.0 eV) less than its absorption peak's energy in HSE06, which misses our bar of 0.8 eV, and 9 to 11% less in DD-PBE0 and HISS. With no bar set, 53 neutral vacancies' filled levels in amorphous InGaZnO₄ were compared with the mean optical depths of states in two sorts of transistor, which were put down to vacancies only by comparison with DFT. On average HSE06's were 17 and 31% too shallow, DD-PBE0's 36 and 13% too deep, and HISS's within 15%. HSE06's gap of amorphous InGaZnO₄ is 21% under measured ones, and DD-PBE0's and HISS's are 8 to 9% over."], "members": [{"member": "cell 1, site 102 (In2Ga2)", "r²SCAN": 2.27, "HSE06": 2.32, "DD-PBE0": 2.99, "HISS": 3.45, "HSE06, relaxed": 2.37}, {"member": "cell 1, site 148 (InGa2)", "r²SCAN": 2.05, "HSE06": 2.0, "DD-PBE0": 2.65, "HISS": 2.89, "HSE06, relaxed": 2.11}, {"member": "cell 1, site 87 (In2Ga)", "note": "Its own metals are In3. Its defect led to a lower form of the cell.", "r²SCAN": 2.36, "HSE06": 2.39, "DD-PBE0": 3.06, "HISS": 3.47, "HSE06, relaxed": 2.46}, {"member": "cell 1, site 98 (In2Ga)", "note": "Its own metals are In3Ga.", "r²SCAN": 2.44, "HSE06": 2.52, "DD-PBE0": 3.19, "HISS": 3.56, "HSE06, relaxed": 2.62}, {"member": "cell 2, site 136 (In3Ga)", "r²SCAN": 3.16, "HSE06": 3.16, "DD-PBE0": 3.82, "HISS": 4.11, "HSE06, relaxed": 3.25}, {"member": "cell 2, site 144 (In3Ga)", "r²SCAN": 2.73, "HSE06": 2.9, "DD-PBE0": 3.58, "HISS": 4.13, "HSE06, relaxed": 3.06}, {"member": "cell 2, site 74 (In4)", "r²SCAN": 2.35, "HSE06": 2.44, "DD-PBE0": 3.1, "HISS": 3.45, "HSE06, relaxed": 2.58}, {"member": "cell 2, site 76 (InGa2)", "note": "Its own metals are In2Ga.", "r²SCAN": 1.72, "HSE06": 1.9, "DD-PBE0": 2.57, "HISS": 3.12, "HSE06, relaxed": 2.04}, {"member": "cell 3, site 103 (In4)", "note": "Its own metals are In2Ga.", "r²SCAN": 1.62, "HSE06": 1.67, "DD-PBE0": 2.33, "HISS": 2.63}, {"member": "cell 3, site 130 (In3)", "r²SCAN": 3.49, "HSE06": 3.71, "DD-PBE0": 4.38, "HISS": 5.01, "HSE06, relaxed": 3.75}, {"member": "cell 3, site 142 (InGa2)", "note": "Its own metals are In2Ga.", "r²SCAN": 2.68, "HSE06": 2.74, "DD-PBE0": 3.4, "HISS": 3.73, "HSE06, relaxed": 2.81}, {"member": "cell 3, site 144 (In2Ga)", "note": "Its own metals are In3Ga.", "r²SCAN": 3.23, "HSE06": 3.34, "DD-PBE0": 4.01, "HISS": 4.49, "HSE06, relaxed": 3.41}, {"member": "cell 4, site 122 (In3Ga)", "note": "Its own metals are In2Ga.", "r²SCAN": 1.92, "HSE06": 1.86, "DD-PBE0": 2.5, "HISS": 2.63, "HSE06, relaxed": 1.93}, {"member": "cell 4, site 145 (In4)", "r²SCAN": 1.52, "HSE06": 1.42, "DD-PBE0": 2.08, "HISS": 2.29, "HSE06, relaxed": 1.5}, {"member": "cell 4, site 170 (In3)", "r²SCAN": 2.5, "HSE06": 2.55, "DD-PBE0": 3.21, "HISS": 3.66, "HSE06, relaxed": 2.55}, {"member": "cell 4, site 89 (In4Ga)", "r²SCAN": 1.82, "HSE06": 1.92, "DD-PBE0": 2.58, "HISS": 3.0, "HSE06, relaxed": 2.03}, {"member": "cell 5, site 174 (In2Ga2)", "r²SCAN": 2.7, "HSE06": 2.75, "DD-PBE0": 3.42, "HISS": 3.87, "HSE06, relaxed": 2.79}, {"member": "cell 5, site 76 (In3Ga)", "r²SCAN": 2.54, "HSE06": 2.65, "DD-PBE0": 3.32, "HISS": 3.78, "HSE06, relaxed": 2.7}, {"member": "cell 5, site 78 (In3Ga)", "r²SCAN": 2.31, "HSE06": 2.41, "DD-PBE0": 3.08, "HISS": 3.53, "HSE06, relaxed": 2.48}, {"member": "cell 5, site 89 (In4)", "r²SCAN": 3.89, "HSE06": 3.95, "DD-PBE0": 4.62, "HISS": 5.12}, {"member": "cell 6, site 129 (In4)", "note": "Its own metals are In3Ga.", "r²SCAN": 2.99, "HSE06": 3.22, "DD-PBE0": 3.88, "HISS": 4.48, "HSE06, relaxed": 3.27}, {"member": "cell 6, site 151 (In2Ga)", "note": "Its defect led to a lower form of the cell.", "r²SCAN": 2.9, "HSE06": 3.02, "DD-PBE0": 3.7, "HISS": 4.14, "HSE06, relaxed": 3.07}, {"member": "cell 6, site 169 (In3)", "r²SCAN": 2.91, "HSE06": 2.95, "DD-PBE0": 3.61, "HISS": 3.95, "HSE06, relaxed": 3.01}, {"member": "cell 6, site 172 (In3Ga)", "r²SCAN": 1.9, "HSE06": 1.75, "DD-PBE0": 2.39, "HISS": 2.45, "HSE06, relaxed": 1.79}, {"member": "cell 7, site 149 (In2Ga2)", "r²SCAN": 2.55, "HSE06": 2.76, "DD-PBE0": 3.44, "HISS": 4.09, "HSE06, relaxed": 2.79}, {"member": "cell 7, site 156 (In4)", "r²SCAN": 2.56, "HSE06": 2.61, "DD-PBE0": 3.28, "HISS": 3.68, "HSE06, relaxed": 2.64}, {"member": "cell 7, site 162 (In3Ga)", "note": "Its own metals are In2Ga.", "r²SCAN": 2.19, "HSE06": 2.26, "DD-PBE0": 2.92, "HISS": 3.29, "HSE06, relaxed": 2.3}, {"member": "cell 7, site 99 (In3)", "r²SCAN": 2.68, "HSE06": 2.68, "DD-PBE0": 3.35, "HISS": 3.72}, {"member": "cell 8, site 112 (In3Ga)", "r²SCAN": 1.27, "HSE06": 1.37, "DD-PBE0": 2.03, "HISS": 2.43, "HSE06, relaxed": 1.43}, {"member": "cell 8, site 134 (In2Ga)", "note": "Its own metals are In3.", "r²SCAN": 2.29, "HSE06": 2.32, "DD-PBE0": 2.99, "HISS": 3.32, "HSE06, relaxed": 2.37}, {"member": "cell 8, site 176 (In4)", "r²SCAN": 2.22, "HSE06": 2.24, "DD-PBE0": 2.9, "HISS": 3.22, "HSE06, relaxed": 2.3}, {"member": "cell 8, site 91 (In3Ga)", "note": "Its own metals are In2Ga2.", "r²SCAN": 1.91, "HSE06": 2.03, "DD-PBE0": 2.69, "HISS": 3.03, "HSE06, relaxed": 2.04}], "agreement": {"margin": 0.05, "all methods": {"on_each_member's_sign": {"agree": 32, "disagree": 0}, "on_each_pair's_order": {"agree": 433, "disagree": 20, "too_close_to_tell": 43}}, "HSE06 against r²SCAN": {"on_each_member's_sign": {"agree": 32, "disagree": 0}, "on_each_pair's_order": {"agree": 459, "disagree": 5, "too_close_to_tell": 32}, "mean_difference": 0.0669, "mean_absolute_difference_as_percent_of_the_mean_size": 3.7, "mean_absolute_difference_in_changes_between_members_as_percent_of_their_mean_size": 14.5}, "DD-PBE0 against r²SCAN": {"on_each_member's_sign": {"agree": 32, "disagree": 0}, "on_each_pair's_order": {"agree": 459, "disagree": 6, "too_close_to_tell": 31}, "mean_difference": 0.731, "mean_absolute_difference_as_percent_of_the_mean_size": 30.1, "mean_absolute_difference_in_changes_between_members_as_percent_of_their_mean_size": 15.5}, "HISS against r²SCAN": {"on_each_member's_sign": {"agree": 32, "disagree": 0}, "on_each_pair's_order": {"agree": 437, "disagree": 18, "too_close_to_tell": 41}, "mean_difference": 1.13, "mean_absolute_difference_as_percent_of_the_mean_size": 46.4, "mean_absolute_difference_in_changes_between_members_as_percent_of_their_mean_size": 36.7}, "HSE06, relaxed against r²SCAN": {"on_each_member's_sign": {"agree": 29, "disagree": 0}, "on_each_pair's_order": {"agree": 370, "disagree": 5, "too_close_to_tell": 31}, "mean_difference": 0.137, "mean_absolute_difference_as_percent_of_the_mean_size": 6.1, "mean_absolute_difference_in_changes_between_members_as_percent_of_their_mean_size": 18.7}}}, {"quantity": "the formation energy at charge 0, in eV", "methods_and_checks": ["Plane-wave PAW DFT, in periodic amorphous cells of about 72 metal atoms that a learned potential quenched and r²SCAN relaxed. r²SCAN found the structures, and the hybrids are single points there. DD-PBE0 has 1/ε∞ of exact exchange, and HISS is a double range-separated hybrid. \"HSE06, relaxed\" is no single point, but has each structure converged again in HSE06. At each charge DFT relaxed starting structures about the site, and for a full shell that stayed there a learned potential proposed more. The lowest form at the site was taken, which needn't be the lowest in the cell. Where hops were searched, it then settled, step by step, into any lower minimum that it reaches with its electrons kept, either over less than 0.2 eV or, if that minimum is no hop away, by a way no higher than its lowest hop. Values are for the settled form unless they say otherwise. A vacancy lies at that O site of the perfect film which is left over when all O are matched to those by the least movement, so it can move while trapped electrons stay on some of the same metals. An ionised one often settles at another site, and its main level then includes that move. Annealing, which wasn't done, would let an ionised one find lower sites and the glass close up further about it, and so raise its levels. A formation energy has the Fermi level at the conduction edge, counts O from ½O₂ and H from ½H₂ at rest, and has Kumagai and Oba's correction for a charge's images. A level (q/q′) is the Fermi level at which those charges tie. Levels are counted from the same method's conduction edge in the perfect cell, with its atoms at rest, so a negative one is in the gap and a positive one in the band. A site that has no such form, as one that traps nothing, has no value. From each method's conduction edge, 29 levels lay on average 0.57 eV higher in r²SCAN than in the RPA with G₀W₀'s edge, and 0.40 higher in HSE06 (19 and 14% of G₀W₀'s gap). DD-PBE0's and HISS's differed from the RPA's by 2 and 5% of it (root mean squares), though their gaps are 17% wider. In a larger sample r²SCAN's offset from the RPA was about 60% greater in Ga₂O₃ than in In-rich films, and HSE06's 35% (from seven and eight levels), so both probably understate a fall in levels with Ga. Shallow forms may ionise in a larger cell, and are commonest in films with little Ga. We found no measured thermodynamic level or formation energy of this defect in an amorphous film, so those and their trends with composition are unchecked. In crystalline ZnO, each method makes the vacancy deep, with no stable +1 charge, as is observed. Its filled level's depth there was 32% (1.0 eV) less than its absorption peak's energy in HSE06, which misses our bar of 0.8 eV, and 9 to 11% less in DD-PBE0 and HISS. With no bar set, 53 neutral vacancies' filled levels in amorphous InGaZnO₄ were compared with the mean optical depths of states in two sorts of transistor, which were put down to vacancies only by comparison with DFT. On average HSE06's were 17 and 31% too shallow, DD-PBE0's 36 and 13% too deep, and HISS's within 15%. HSE06's gap of amorphous InGaZnO₄ is 21% under measured ones, and DD-PBE0's and HISS's are 8 to 9% over."], "members": [{"member": "cell 1, site 102 (In2Ga2)", "note": "Its trapped form is shallow in r²SCAN.", "r²SCAN": 4.15, "HSE06": 3.97, "DD-PBE0": 4.0, "HISS": 4.45, "HSE06, relaxed": 3.96}, {"member": "cell 1, site 148 (InGa2)", "r²SCAN": 3.27, "HSE06": 3.1, "DD-PBE0": 3.12, "HISS": 3.57, "HSE06, relaxed": 3.09}, {"member": "cell 1, site 87 (In2Ga)", "note": "Its defect led to a lower form of the cell.", "r²SCAN": 3.77, "HSE06": 3.58, "DD-PBE0": 3.6, "HISS": 3.92, "HSE06, relaxed": 3.61}, {"member": "cell 1, site 98 (In2Ga)", "r²SCAN": 4.2, "HSE06": 4.04, "DD-PBE0": 4.07, "HISS": 4.56, "HSE06, relaxed": 4.03}, {"member": "cell 2, site 136 (In3Ga)", "r²SCAN": 4.01, "HSE06": 3.77, "DD-PBE0": 3.8, "HISS": 4.22, "HSE06, relaxed": 3.78}, {"member": "cell 2, site 144 (In3Ga)", "note": "Its trapped form is shallow in r²SCAN.", "r²SCAN": 3.86, "HSE06": 3.86, "DD-PBE0": 3.91, "HISS": 4.63, "HSE06, relaxed": 3.86}, {"member": "cell 2, site 74 (In4)", "r²SCAN": 3.62, "HSE06": 3.31, "DD-PBE0": 3.34, "HISS": 3.64, "HSE06, relaxed": 3.31}, {"member": "cell 2, site 76 (InGa2)", "r²SCAN": 3.46, "HSE06": 3.29, "DD-PBE0": 3.31, "HISS": 3.75, "HSE06, relaxed": 3.2}, {"member": "cell 3, site 103 (In4)", "note": "Its trapped form is shallow in r²SCAN.", "r²SCAN": 2.72, "HSE06": 2.39, "DD-PBE0": 2.42, "HISS": 2.72, "HSE06, relaxed": 2.38}, {"member": "cell 3, site 130 (In3)", "r²SCAN": 3.81, "HSE06": 3.62, "DD-PBE0": 3.66, "HISS": 4.12, "HSE06, relaxed": 3.62}, {"member": "cell 3, site 142 (InGa2)", "r²SCAN": 4.08, "HSE06": 3.99, "DD-PBE0": 4.02, "HISS": 4.51, "HSE06, relaxed": 3.99}, {"member": "cell 3, site 144 (In2Ga)", "r²SCAN": 3.74, "HSE06": 3.41, "DD-PBE0": 3.43, "HISS": 3.67, "HSE06, relaxed": 3.42}, {"member": "cell 4, site 122 (In3Ga)", "r²SCAN": 3.93, "HSE06": 3.64, "DD-PBE0": 3.67, "HISS": 4.09, "HSE06, relaxed": 3.63}, {"member": "cell 4, site 170 (In3)", "note": "Its trapped form is shallow in r²SCAN.", "r²SCAN": 3.39, "HSE06": 3.2, "DD-PBE0": 3.24, "HISS": 3.74}, {"member": "cell 5, site 174 (In2Ga2)", "r²SCAN": 4.19, "HSE06": 4.01, "DD-PBE0": 4.03, "HISS": 4.45, "HSE06, relaxed": 4.0}, {"member": "cell 5, site 76 (In3Ga)", "note": "Its trapped form is shallow in r²SCAN.", "r²SCAN": 4.16, "HSE06": 3.96, "DD-PBE0": 3.99, "HISS": 4.48, "HSE06, relaxed": 3.95}, {"member": "cell 5, site 78 (In3Ga)", "note": "Its trapped form is shallow in r²SCAN.", "r²SCAN": 3.12, "HSE06": 3.01, "DD-PBE0": 3.06, "HISS": 3.61, "HSE06, relaxed": 2.99}, {"member": "cell 5, site 89 (In4)", "r²SCAN": 4.23, "HSE06": 3.99, "DD-PBE0": 4.02, "HISS": 4.5, "HSE06, relaxed": 3.99}, {"member": "cell 6, site 129 (In4)", "note": "Its trapped form is shallow in r²SCAN.", "r²SCAN": 3.63, "HSE06": 3.4, "DD-PBE0": 3.45, "HISS": 3.93, "HSE06, relaxed": 3.34}, {"member": "cell 6, site 151 (In2Ga)", "note": "Its defect led to a lower form of the cell. Its trapped form is shallow in r²SCAN.", "r²SCAN": 3.8, "HSE06": 3.63, "DD-PBE0": 3.67, "HISS": 4.16, "HSE06, relaxed": 3.6}, {"member": "cell 6, site 169 (In3)", "r²SCAN": 3.58, "HSE06": 3.26, "DD-PBE0": 3.29, "HISS": 3.64, "HSE06, relaxed": 3.26}, {"member": "cell 7, site 149 (In2Ga2)", "note": "Its trapped form is shallow in r²SCAN.", "r²SCAN": 3.79, "HSE06": 3.77, "DD-PBE0": 3.84, "HISS": 4.52}, {"member": "cell 7, site 156 (In4)", "note": "Its trapped form is shallow in r²SCAN.", "r²SCAN": 3.41, "HSE06": 3.14, "DD-PBE0": 3.19, "HISS": 3.64, "HSE06, relaxed": 3.12}, {"member": "cell 7, site 162 (In3Ga)", "note": "Its trapped form is shallow in r²SCAN.", "r²SCAN": 3.69, "HSE06": 3.55, "DD-PBE0": 3.61, "HISS": 4.2, "HSE06, relaxed": 3.49}, {"member": "cell 7, site 99 (In3)", "r²SCAN": 2.99, "HSE06": 2.78, "DD-PBE0": 2.81, "HISS": 3.25, "HSE06, relaxed": 2.77}, {"member": "cell 8, site 112 (In3Ga)", "r²SCAN": 3.93, "HSE06": 3.72, "DD-PBE0": 3.75, "HISS": 4.18, "HSE06, relaxed": 3.71}, {"member": "cell 8, site 134 (In2Ga)", "r²SCAN": 3.79, "HSE06": 3.47, "DD-PBE0": 3.49, "HISS": 3.8, "HSE06, relaxed": 3.47}, {"member": "cell 8, site 176 (In4)", "note": "Its trapped form is shallow in r²SCAN.", "r²SCAN": 3.72, "HSE06": 3.45, "DD-PBE0": 3.49, "HISS": 3.93, "HSE06, relaxed": 3.43}], "agreement": {"margin": 0.05, "all methods": {"on_each_member's_sign": {"agree": 28, "disagree": 0}, "on_each_pair's_order": {"agree": 286, "disagree": 30, "too_close_to_tell": 62}}, "HSE06 against r²SCAN": {"on_each_member's_sign": {"agree": 28, "disagree": 0}, "on_each_pair's_order": {"agree": 322, "disagree": 5, "too_close_to_tell": 51}, "mean_difference": -0.205, "mean_absolute_difference_as_percent_of_the_mean_size": 5.5, "mean_absolute_difference_in_changes_between_members_as_percent_of_their_mean_size": 22.8}, "DD-PBE0 against r²SCAN": {"on_each_member's_sign": {"agree": 28, "disagree": 0}, "on_each_pair's_order": {"agree": 320, "disagree": 6, "too_close_to_tell": 52}, "mean_difference": -0.17, "mean_absolute_difference_as_percent_of_the_mean_size": 4.8, "mean_absolute_difference_in_changes_between_members_as_percent_of_their_mean_size": 24.3}, "HISS against r²SCAN": {"on_each_member's_sign": {"agree": 28, "disagree": 0}, "on_each_pair's_order": {"agree": 288, "disagree": 30, "too_close_to_tell": 60}, "mean_difference": 0.28, "mean_absolute_difference_as_percent_of_the_mean_size": 7.7, "mean_absolute_difference_in_changes_between_members_as_percent_of_their_mean_size": 50.3}, "HSE06, relaxed against r²SCAN": {"on_each_member's_sign": {"agree": 26, "disagree": 0}, "on_each_pair's_order": {"agree": 283, "disagree": 3, "too_close_to_tell": 39}, "mean_difference": -0.225, "mean_absolute_difference_as_percent_of_the_mean_size": 6.0, "mean_absolute_difference_in_changes_between_members_as_percent_of_their_mean_size": 20.6}}}, {"quantity": "the barrier of the lowest hop found at charge +2 (the vacancy moves), in eV", "methods_and_checks": ["Plane-wave PAW DFT, in periodic amorphous cells of about 72 metal atoms that a learned potential quenched and r²SCAN relaxed. r²SCAN found the structures, and the hybrids are single points there. DD-PBE0 has 1/ε∞ of exact exchange, and HISS is a double range-separated hybrid. \"HSE06, relaxed\" is no single point, but has each structure converged again in HSE06. At each charge DFT relaxed starting structures about the site, and for a full shell that stayed there a learned potential proposed more. The lowest form at the site was taken, which needn't be the lowest in the cell. Where hops were searched, it then settled, step by step, into any lower minimum that it reaches with its electrons kept, either over less than 0.2 eV or, if that minimum is no hop away, by a way no higher than its lowest hop. Values are for the settled form unless they say otherwise. A vacancy lies at that O site of the perfect film which is left over when all O are matched to those by the least movement, so it can move while trapped electrons stay on some of the same metals. An ionised one often settles at another site, and its main level then includes that move. Annealing, which wasn't done, would let an ionised one find lower sites and the glass close up further about it, and so raise its levels. A hop moves an O or H by over 1.5 Å to another site, or changes what an H is bonded to. It keeps any trapped electrons at every minimum and saddle on its way, and in r²SCAN has a barrier back of at least 0.15 eV. Its barrier is r²SCAN's highest saddle over the start, with no zero-point energy or correction for images. Where it has several, those within 0.1 eV of that one were tested too, and some lower ones, as where its prefactor is large. Its rate adds the waiting time over any of them that lengthens the wait by a quarter or more in some method. An untested one may still be the slowest. A rate is along that one way, and counts no time in any minimum but the start. A hop's end may fall further. A single hop may be undone, so these aren't the activation energies of diffusion. A hop is a site's lowest of its sort in r²SCAN, even where the defect would sooner ionise. A site has no value where none of that sort was converged, and may have none where its search suggests a lower one, so those that have one needn't be typical. Nor has it one in a method in which the hop is shallow, with a filled level at its start or a counted saddle over the conduction edge or within 0.3 eV of it. Against the RPA at the same structures, 36 barriers of defects with H were on average 12% lower in r²SCAN, and 7 to 8% in HSE06 and DD-PBE0, while HISS's scattered by 12%. For 24 of bare vacancies, the root mean square difference was 5% in HSE06 and DD-PBE0, 10% in r²SCAN and 14% in HISS. Converged again in cells eight times as large, in r²SCAN at the lower cutoff, 61 barriers moved by 0.10 eV (root mean square; 12% of their mean), and most where the defect rearranges the film widely. Nine more had saddles whose filled level lay over r²SCAN's conduction edge or within 0.3 eV of it, and at least four of those ionised. Even with their electrons kept at the defect, the nine fell by 25% on average (17% in HSE06 at those structures), and two by over 75%. We found no measured barrier or rate that is known to be this defect's, so these values are unchecked. Models of films' anneals and transistors' drift that were built on like calculations have missed their tests against measurements."], "members": [{"member": "cell 1, site 102 (In2Ga2)", "r²SCAN": 0.33, "HSE06": 0.39, "DD-PBE0": 0.39, "HISS": 0.45, "HSE06, relaxed": 0.4}, {"member": "cell 1, site 148 (InGa2)", "HSE06": 0.5, "DD-PBE0": 0.51, "HISS": 0.68, "HSE06, relaxed": 0.5}, {"member": "cell 1, site 87 (In2Ga)", "note": "Its own metals are In3. Its defect led to a lower form of the cell.", "r²SCAN": 0.28, "HSE06": 0.39, "DD-PBE0": 0.39, "HISS": 0.46}, {"member": "cell 1, site 98 (In2Ga)", "note": "Its own metals are In3Ga.", "HSE06": 0.28, "DD-PBE0": 0.28, "HISS": 0.2, "HSE06, relaxed": 0.27}, {"member": "cell 2, site 136 (In3Ga)", "r²SCAN": 0.23, "HSE06": 0.26, "DD-PBE0": 0.26, "HISS": 0.34, "HSE06, relaxed": 0.25}, {"member": "cell 2, site 144 (In3Ga)", "r²SCAN": 0.82, "HSE06": 0.69, "DD-PBE0": 0.69, "HSE06, relaxed": 0.59}, {"member": "cell 2, site 74 (In4)", "r²SCAN": 0.5, "HSE06": 0.54, "DD-PBE0": 0.54, "HISS": 0.68, "HSE06, relaxed": 0.51}, {"member": "cell 2, site 76 (InGa2)", "note": "Its own metals are In2Ga.", "r²SCAN": 1.15, "HSE06": 1.02, "DD-PBE0": 1.02, "HISS": 0.9, "HSE06, relaxed": 1.03}, {"member": "cell 3, site 103 (In4)", "note": "Its own metals are In2Ga.", "r²SCAN": 0.83, "HSE06": 0.88, "DD-PBE0": 0.89, "HISS": 1.0}, {"member": "cell 3, site 130 (In3)", "r²SCAN": 0.35, "HSE06": 0.24, "DD-PBE0": 0.23, "HISS": 0.12, "HSE06, relaxed": 0.24}, {"member": "cell 3, site 142 (InGa2)", "note": "Its own metals are In2Ga.", "r²SCAN": 0.47, "HSE06": 0.58, "DD-PBE0": 0.59, "HISS": 0.75, "HSE06, relaxed": 0.59}, {"member": "cell 3, site 144 (In2Ga)", "note": "Its own metals are In3Ga.", "r²SCAN": 0.28, "HSE06": 0.25, "DD-PBE0": 0.25, "HISS": 0.21, "HSE06, relaxed": 0.26}, {"member": "cell 4, site 122 (In3Ga)", "note": "Its own metals are In2Ga.", "r²SCAN": 0.68, "HSE06": 0.74, "DD-PBE0": 0.76, "HSE06, relaxed": 0.72}, {"member": "cell 4, site 145 (In4)", "r²SCAN": 0.5, "HSE06": 0.49, "DD-PBE0": 0.49, "HSE06, relaxed": 0.52}, {"member": "cell 4, site 170 (In3)", "r²SCAN": 0.33, "HSE06": 0.31, "DD-PBE0": 0.31, "HSE06, relaxed": 0.31}, {"member": "cell 4, site 89 (In4Ga)", "r²SCAN": 0.49, "HSE06": 0.58, "DD-PBE0": 0.58, "HISS": 0.7, "HSE06, relaxed": 0.44}, {"member": "cell 5, site 174 (In2Ga2)", "r²SCAN": 0.39, "HSE06": 0.44, "DD-PBE0": 0.45, "HISS": 0.52, "HSE06, relaxed": 0.44}, {"member": "cell 5, site 76 (In3Ga)", "r²SCAN": 0.53, "HSE06": 0.7, "DD-PBE0": 0.71, "HISS": 0.93}, {"member": "cell 5, site 78 (In3Ga)", "r²SCAN": 0.5, "HSE06": 0.69, "DD-PBE0": 0.7, "HSE06, relaxed": 0.68}, {"member": "cell 5, site 89 (In4)", "r²SCAN": 0.34, "HSE06": 0.43, "DD-PBE0": 0.44, "HISS": 0.54}, {"member": "cell 6, site 129 (In4)", "note": "Its own metals are In3Ga.", "r²SCAN": 0.23, "HSE06": 0.05, "DD-PBE0": 0.05, "HSE06, relaxed": 0.04}, {"member": "cell 6, site 151 (In2Ga)", "note": "Its defect led to a lower form of the cell.", "r²SCAN": 0.21, "HSE06": 0.26, "DD-PBE0": 0.26, "HSE06, relaxed": 0.24}, {"member": "cell 6, site 169 (In3)", "r²SCAN": 0.36, "HSE06": 0.36, "DD-PBE0": 0.36, "HISS": 0.36, "HSE06, relaxed": 0.35}, {"member": "cell 6, site 172 (In3Ga)", "r²SCAN": 0.72, "HSE06": 0.79, "DD-PBE0": 0.8, "HSE06, relaxed": 0.78}, {"member": "cell 7, site 149 (In2Ga2)", "HISS": 0.21, "HSE06, relaxed": 0.44}, {"member": "cell 7, site 156 (In4)", "r²SCAN": 0.56, "HSE06": 0.67, "DD-PBE0": 0.68, "HISS": 0.88, "HSE06, relaxed": 0.66}, {"member": "cell 7, site 162 (In3Ga)", "note": "Its own metals are In2Ga.", "r²SCAN": 0.64, "HSE06": 0.7, "DD-PBE0": 0.7, "HISS": 0.8, "HSE06, relaxed": 0.71}, {"member": "cell 7, site 99 (In3)", "r²SCAN": 0.53, "HSE06": 0.47, "DD-PBE0": 0.46, "HISS": 0.33}, {"member": "cell 8, site 112 (In3Ga)", "r²SCAN": 0.81, "HSE06": 0.8, "DD-PBE0": 0.79, "HISS": 0.72, "HSE06, relaxed": 0.8}, {"member": "cell 8, site 134 (In2Ga)", "note": "Its own metals are In3.", "r²SCAN": 0.75, "HSE06": 0.77, "DD-PBE0": 0.77, "HISS": 0.81, "HSE06, relaxed": 0.76}, {"member": "cell 8, site 176 (In4)", "r²SCAN": 0.5, "HSE06": 0.52, "DD-PBE0": 0.52, "HISS": 0.53, "HSE06, relaxed": 0.51}, {"member": "cell 8, site 91 (In3Ga)", "note": "Its own metals are In2Ga2.", "r²SCAN": 0.28, "HSE06": 0.27, "DD-PBE0": 0.27, "HISS": 0.26}]}, {"quantity": "the barrier of the lowest hop found at charge 0 (the vacancy moves), in eV", "methods_and_checks": ["Plane-wave PAW DFT, in periodic amorphous cells of about 72 metal atoms that a learned potential quenched and r²SCAN relaxed. r²SCAN found the structures, and the hybrids are single points there. DD-PBE0 has 1/ε∞ of exact exchange, and HISS is a double range-separated hybrid. \"HSE06, relaxed\" is no single point, but has each structure converged again in HSE06. At each charge DFT relaxed starting structures about the site, and for a full shell that stayed there a learned potential proposed more. The lowest form at the site was taken, which needn't be the lowest in the cell. Where hops were searched, it then settled, step by step, into any lower minimum that it reaches with its electrons kept, either over less than 0.2 eV or, if that minimum is no hop away, by a way no higher than its lowest hop. Values are for the settled form unless they say otherwise. A vacancy lies at that O site of the perfect film which is left over when all O are matched to those by the least movement, so it can move while trapped electrons stay on some of the same metals. An ionised one often settles at another site, and its main level then includes that move. Annealing, which wasn't done, would let an ionised one find lower sites and the glass close up further about it, and so raise its levels. A hop moves an O or H by over 1.5 Å to another site, or changes what an H is bonded to. It keeps any trapped electrons at every minimum and saddle on its way, and in r²SCAN has a barrier back of at least 0.15 eV. Its barrier is r²SCAN's highest saddle over the start, with no zero-point energy or correction for images. Where it has several, those within 0.1 eV of that one were tested too, and some lower ones, as where its prefactor is large. Its rate adds the waiting time over any of them that lengthens the wait by a quarter or more in some method. An untested one may still be the slowest. A rate is along that one way, and counts no time in any minimum but the start. A hop's end may fall further. A single hop may be undone, so these aren't the activation energies of diffusion. A hop is a site's lowest of its sort in r²SCAN, even where the defect would sooner ionise. A site has no value where none of that sort was converged, and may have none where its search suggests a lower one, so those that have one needn't be typical. Nor has it one in a method in which the hop is shallow, with a filled level at its start or a counted saddle over the conduction edge or within 0.3 eV of it. Against the RPA at the same structures, 36 barriers of defects with H were on average 12% lower in r²SCAN, and 7 to 8% in HSE06 and DD-PBE0, while HISS's scattered by 12%. For 24 of bare vacancies, the root mean square difference was 5% in HSE06 and DD-PBE0, 10% in r²SCAN and 14% in HISS. Converged again in cells eight times as large, in r²SCAN at the lower cutoff, 61 barriers moved by 0.10 eV (root mean square; 12% of their mean), and most where the defect rearranges the film widely. Nine more had saddles whose filled level lay over r²SCAN's conduction edge or within 0.3 eV of it, and at least four of those ionised. Even with their electrons kept at the defect, the nine fell by 25% on average (17% in HSE06 at those structures), and two by over 75%. We found no measured barrier or rate that is known to be this defect's, so these values are unchecked. Models of films' anneals and transistors' drift that were built on like calculations have missed their tests against measurements."], "members": [{"member": "cell 1, site 87 (In2Ga)", "note": "Its defect led to a lower form of the cell. In r²SCAN it would probably ionise first.", "DD-PBE0": 2.33}, {"member": "cell 2, site 136 (In3Ga)", "note": "In r²SCAN it would probably ionise first.", "DD-PBE0": 2.81, "HISS": 3.12}, {"member": "cell 2, site 74 (In4)", "note": "In r²SCAN it would probably ionise first.", "HSE06": 1.09, "DD-PBE0": 1.15, "HISS": 1.5, "HSE06, relaxed": 1.1}, {"member": "cell 2, site 76 (InGa2)", "note": "In r²SCAN it would probably ionise first.", "DD-PBE0": 2.61}, {"member": "cell 3, site 103 (In4)", "note": "In r²SCAN it would probably ionise first.", "DD-PBE0": 2.18}, {"member": "cell 3, site 144 (In2Ga)", "note": "In r²SCAN it would probably ionise first.", "DD-PBE0": 1.46}, {"member": "cell 5, site 89 (In4)", "note": "In r²SCAN it would probably ionise first.", "DD-PBE0": 1.67, "HISS": 1.81, "HSE06, relaxed": 1.57}, {"member": "cell 6, site 129 (In4)", "note": "In r²SCAN it would probably ionise first.", "HSE06": 1.22, "DD-PBE0": 1.24, "HISS": 1.4, "HSE06, relaxed": 1.25}, {"member": "cell 7, site 156 (In4)", "note": "In r²SCAN it would probably ionise first.", "DD-PBE0": 0.92}, {"member": "cell 7, site 99 (In3)", "note": "In r²SCAN it would probably ionise first.", "DD-PBE0": 2.8, "HISS": 3.19}, {"member": "cell 8, site 134 (In2Ga)", "note": "In r²SCAN it would probably ionise first.", "DD-PBE0": 1.4}], "agreement": {"margin": 0.05, "all methods": {"on_each_member's_sign": {"agree": 5, "disagree": 0}, "on_each_pair's_order": {"agree": 8, "disagree": 1, "too_close_to_tell": 1}}, "HISS against DD-PBE0": {"on_each_member's_sign": {"agree": 5, "disagree": 0}, "on_each_pair's_order": {"agree": 8, "disagree": 1, "too_close_to_tell": 1}, "mean_difference": 0.27, "mean_absolute_difference_as_percent_of_the_mean_size": 14.0, "mean_absolute_difference_in_changes_between_members_as_percent_of_their_mean_size": 14.1}, "HSE06, relaxed against DD-PBE0": {"on_each_member's_sign": {"agree": 3, "disagree": 0}, "on_each_pair's_order": {"agree": 3, "disagree": 0}, "mean_difference": -0.0467, "mean_absolute_difference_as_percent_of_the_mean_size": 3.9, "mean_absolute_difference_in_changes_between_members_as_percent_of_their_mean_size": 21.2}, "HSE06 against DD-PBE0": {"on_each_member's_sign": {"agree": 2, "disagree": 0}, "on_each_pair's_order": {"agree": 1, "disagree": 0}, "mean_difference": -0.04, "mean_absolute_difference_as_percent_of_the_mean_size": 3.3, "mean_absolute_difference_in_changes_between_members_as_percent_of_their_mean_size": 44.4}}}]}